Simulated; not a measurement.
{"formula": "La2AgIn2", "space_group": "C2/m", "property": "orbital make-up of the electronic states", "method": {"name": "r²SCAN, with Löwdin's projections of the states", "program": "our DFT code", "known_error": "In our tests on 61 crystals, our DFT code and VASP agreed within 0.05 eV on a centre and 1 point on a share nine times in ten, but another choice of orbitals often changes a share by 10 to 60% of itself, and typically moves a centre by 0.1 eV, or by 0.3 for an early metal's d and 0.7 for a metal's p."}, "notes": ["Our DFT code projects the states on free atoms' orbitals, made orthogonal by Löwdin's method, and our own script averages over energy, so counts and shares are approximate.", "A shell's centre is the mean energy of the middle 80% of its filled states, over all its element's atoms, and its marks are the means around their 10% and 90% points. Its count includes its share of the bonds, so a formally empty shell has one too.", "Energies are from the Fermi level, and states are counted down to −12 eV, or −17 for La 5d, In 5s and In 5p. A shell may have gaps between its marks, so its centre is a mean and needn't be a level. Weight in a distant band can pull a mark far out, and the centre too.", "Densities of states are of both spins, and are converged to about 5%, except beside narrow peaks and in dips. Those at the Fermi level are averaged over about 0.1 eV, so beside a steep edge they take in its tail.", "The rest of the states lies in shells that aren't named, such as most elements' outer s, or in no orbital, as between the atoms. Most metals' empty p shells aren't projected on, so their neighbours' counts and shares take in part of that weight.", "The d shell of La is wide enough to take in part of the neighbours' states, so its weight in the filled states and at the Fermi level can be too high.", "The f shell of La is empty in the free atom, so its count is mixed in from other states, and its weight in the filled states and at the Fermi level depends much on the projection.", "These states are calculated without spin–orbit coupling, which would split In 5p."], "values": {"filled_shells": {"La 5d": {"electrons_per_atom": 2.0, "centre_eV": -1.6, "lower_mark_eV": -5.3, "upper_mark_eV": -0.2}, "La 4f": {"electrons_per_atom": 0.1, "centre_eV": -0.97, "lower_mark_eV": -4.0, "upper_mark_eV": -0.1}, "Ag 4d": {"electrons_per_atom": 9.7, "centre_eV": -4.88, "lower_mark_eV": -5.4, "upper_mark_eV": -4.3}, "In 5s": {"electrons_per_atom": 1.2, "centre_eV": -5.41, "lower_mark_eV": -6.9, "upper_mark_eV": -2.5}, "In 5p": {"electrons_per_atom": 2.3, "centre_eV": -1.49, "lower_mark_eV": -4.6, "upper_mark_eV": -0.3}}, "states_at_the_fermi_level_per_eV_per_atom": 0.76, "mean_states_per_eV_per_atom_in_ranges_from_the_fermi_level": {"−1.5 to 0 eV": 0.82, "−0.3 to 0 eV": 0.91, "0 to 0.3 eV": 0.62, "0 to 1.5 eV": 0.74}, "shares_at_the_fermi_level_percent": {"La 5d": 49, "In 5p": 37, "La 4f": 5, "Ag 4d": 2, "In 5s": 1, "the rest": 6}, "states_at_the_fermi_level_per_eV_per_atom_of_its_element": {"La 5d": 0.93, "La 4f": 0.1, "Ag 4d": 0.065, "In 5s": 0.02, "In 5p": 0.69}}, "structure": {"cell": {"a": 11.443, "b": 4.883, "c": 11.726, "beta": 117.27}, "sites": [["La", "4i", 0.0224, 0, 0.3346], ["La", "4i", 0.181, 0, 0.1077], ["Ag", "4i", 0.2743, 0, 0.6551], ["In", "4i", 0.3578, 0, 0.4351], ["In", "4i", 0.4757, 0, 0.1155]], "relaxed_in": "r²SCAN", "starting_structure": "a calculated one from the Alexandria database"}, "ground_state": {"method": "r²SCAN", "program": "our DFT code", "energy_above_hull_meV_per_atom": 35, "magnetic_order": "none"}, "repeats": [{"of": "the analysis of the shells", "report": ["Our own script projected VASP's r²SCAN states of our DFT code's structure on free atoms' orbitals, made orthogonal by Löwdin's method, so counts and shares are approximate.", "Filled states per atom, of the shells that this analysis covers, with their centre, and in brackets their mean energies around the 10% and the 90% mark: La 5d, 2.1 electrons at −1.64 eV (−5.38 to −0.21); La 4f, 0.1 electrons at −1.00 eV (−4.10 to −0.14); Ag 4d, 9.7 electrons at −4.88 eV (−5.42 to −4.32); In 5s, 1.2 electrons at −5.42 eV (−6.87 to −2.50); In 5p, 2.3 electrons at −1.51 eV (−4.63 to −0.25).", "Energies are from the Fermi level, and states are counted down to −12 eV, or −17 for La 5d, In 5s and In 5p. A shell may have gaps between its marks, and a little weight in a distant band can pull either one far out. The d shell of La is wide enough to take in part of its neighbours' states, so its count can be too high. The f shell of La is empty in the free atom, so what is counted in it is mixed in from other states, and depends much on the projection."]}, {"of": "the analysis of the Fermi level", "report": ["Our own script projected VASP's r²SCAN states of our DFT code's structure on free atoms' orbitals, made orthogonal by Löwdin's method, so counts and shares are approximate.", "States at the Fermi level, per eV and per atom of each element: La 5d 0.929, La 4f 0.104, Ag 4d 0.065, In 5s 0.021 and In 5p 0.679. So the states there are 49% La 5d, 6% La 4f, 2% Ag 4d, 1% In 5s, 36% In 5p and 6% in other orbitals. The d shell of La is wide enough to take in part of its neighbours' states, so its share can be too high. The f shell of La is empty in the free atom, so its share depends much on the projection.", "All the states, of both spins, per eV and atom: 0.754 at the Fermi level. Below it they average 0.917 over 0.3 eV and 0.821 over 1.5 eV, and above it 0.607 and 0.731.", "Within 1.5 eV of the Fermi level, and averaged over about 0.1 eV, that density is highest (1.39) at the upper end of that range. It is lowest (0.39) at the lower end of that range."]}], "notes_on_the_results": {"notes": ["Within 1.5 eV of the Fermi level the density of states, per eV and atom and averaged over about 0.1 eV, is highest (1.42) at the upper end of that range. Within 1.5 eV of the Fermi level it is lowest (0.39) at the lower end of that range."]}, "run_times": {"this_property": ["Our DFT code, r²SCAN single point with density of states (10 atoms, 8×8×8 k-mesh, 15×15×15 k-mesh for the density of states): 2.0 min on 16 vCPUs (AMD EPYC)."]}}